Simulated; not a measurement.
{"formula": "BeCrSnF6", "space_group": "P1", "property": "Mössbauer parameters", "of": {"nucleus": "119Sn"}, "method": {"name": "r²SCAN+rVV10", "program": "dft", "known_error": "In our tests its isomer shifts missed 27 measured ones by 0.12 mm/s on average, and its splittings were typically a quarter off, and too large for tin(II)."}, "notes": ["The parameters are for atoms at rest. Velocities are for the γ ray of 23.87 keV. They are calculated without the U, on the structure and in the magnetic order that r²SCAN+U+rVV10 gave. The splitting has the sign of eQVzz, for the excited level's tabulated quadrupole moment Q of −132 mb (Stone, IAEA, INDC(NDS)-0833, 2021).", "The hyperfine field rests on the calculated magnetic order, leaves out its orbital and dipolar parts, and isn't given as a value. At Sb in Pd₂MnSb it was 15% too large (Phys. Rev. C 13, OSTI 7362589).", "The isomer shift is against CaSnO₃ or SnO₂, from the density at the nucleus by a straight line that is fitted to the measured shifts of 27 sites. How well it ranks similar crystals hasn't been tested.", "Spin–orbit coupling is left out, which can move the gradients at and beside Sn. In our tests it moved some heavy elements' by next to nothing, and Bi's in Bi₂Se₃ by over half.", "The gradients are those of the magnetic state, whose order, uneven filling of the orbitals or slight distortion can give a site a gradient or an asymmetry that the structure's symmetry forbids.", "The remaining notes are on the crystal's structure and ground state.", "In our tests on five chlorides and bromides, the gap in r²SCAN with a U was up to 1.5 eV too narrow. We have tested no fluoride, whose gap may be several eV too narrow.", "r²SCAN+U+rVV10 can choose the wrong magnetic order, or give one to a crystal that really has none."], "caution": "The crystal's structure or ground state is in some doubt; see the notes after the results.", "structure": {"cell": {"a": 4.971, "b": 4.942, "c": 5.465, "alpha": 82.85, "beta": 67.17, "gamma": 85.8}, "sites": [["Be", "1a", 0, 0, 0], ["Cr", "1a", 0.4055, 0.1358, 0.3476], ["Sn", "1a", 0.7398, 0.5898, 0.6833], ["F", "1a", 0.1112, 0.8656, 0.7391], ["F", "1a", 0.1453, 0.464, 0.4121], ["F", "1a", 0.2341, 0.0129, 0.1134], ["F", "1a", 0.6107, 0.2357, 0.5644], ["F", "1a", 0.7269, 0.8463, 0.2159], ["F", "1a", 0.8749, 0.2945, 0.9531]], "relaxed_in": "r²SCAN+U+rVV10 (U = 1 eV on Cr)", "starting_structure": "a calculated one from the Alexandria database"}, "values": {"sites": {"Sn": {"isomer_shift_mm_per_s": 3.79, "quadrupole_splitting_mm_per_s": 1.69, "Vzz_1e21_V_per_m2": -20.0, "asymmetry": 0.36, "Vzz_axis": "at 29° to its shortest bond (to F)", "contact_hyperfine_field_T": null}}}, "ground_state": {"method": "r²SCAN+U+rVV10", "program": "dft", "energy_above_hull_meV_per_atom": 83, "magnetic_order": "ferromagnetic", "kind_of_order_is_decided_in_this_method": false}, "notes_on_the_results": {"notes": ["At Sn the calculation gives a contact hyperfine field of +1.5 T, counted as positive along the crystal's net spin moment.", "By Löwdin's projections, Sn's valence shell holds 1.77 s and 1.00 p electrons, of which the p orbital along the axis of Vzz holds 0.45 electrons, and the two across it 0.27 each on average. These counts move charge from anions to cations, so they compare only between sites with like neighbours, and to about 0.03 electron. In our tests an imbalance of under 0.2 electron followed the gradient poorly. In a few test crystals an s electron was worth about +3.6 mm/s of shift, and a p electron −0.4.", "The remaining notes are on the crystal's structure and ground state.", "The magnetic order is undecided, since the lowest states are too close to rank with confidence.", "The gap depends on the order: in r²SCAN+U+rVV10 and on the same k-points, another state, with opposed spins and no net moment, has a gap that is 0.07 eV wider.", "The electrons with a U may settle in several states, and this is the lowest that a search found in this cell."]}, "run_times": {"this_property": ["r²SCAN+rVV10 single point (9 atoms, 80 k-points, spin-polarised): 58 s on 4 vCPUs (Intel Xeon).", "r²SCAN+rVV10 single point, 2 runs (9 atoms, 336 k-points, spin-polarised): 17 to 40 s each on 16 vCPUs.", "r²SCAN+rVV10 single point with electric field gradients (9 atoms, 336 k-points, spin-polarised): 16 s on 16 vCPUs (AMD EPYC).", "Together these used 23 vCPU-minutes."]}}